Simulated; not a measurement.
{"formula": "TbHoZn2As2O2", "space_group": "P4mm", "property": "relaxed structure and formation energy", "method": {"name": "r²SCAN", "program": "our DFT code", "known_error": "On compounds of trivalent lanthanides with 4f in the core in our tests, it missed measured volumes by 1.5% and five formation enthalpies by 0.1 eV per atom on average. Its competing phases and elements may have used any of our builds. Put on one zero, their energies agreed within 0.13 meV per atom in nine of ten, but about one magnetic run in fifty ended in another state."}, "notes": ["A learned potential took the relaxation's first steps, and DFT finished it. No distortion of lower symmetry was looked for, except any that an order of spins or orbitals brings, so the crystal may be unstable against one.", "The hull is built from a list of measured and predicted phases of these elements, in the same method. Most of those were relaxed by a learned potential and then loosely by DFT, which in a few left the potential's cell as it was.", "A label such as As1 counts that element's sites, in the structure's order.", "Our list of phases has no other structure of this formula, so none was compared.", "Tb and Ho are calculated as trivalent, with their 4f electrons held in the core, so those moments and levels are left out. Their PAW files are pslibrary's, regenerated with an added f projector that was set by agreement with VASP.", "Holding 4f in the core leaves false steps in formation energy from one lanthanide to the next. In our tests against measurement, and relative to La₂O₃, the sesquioxides in plain r²SCAN are bound too weakly by 0.4 eV for each Pr, 0.25 for Nd and 0.1 for Sm, and too strongly by up to 0.1 for Tb to Er and 0.2 for Tm. Gd's and Lu's, with 4f in the valence, are 0.15 and 0.2 too weak on that scale. The steps are smaller in alloys. The energy above the hull mostly cancels these steps. A frozen 4f shell overstates the lanthanides' contraction. In our r²SCAN tests against measured cells, insulators' volumes were typically 2% too large with Pr or Nd and 1 to 2% too small with Dy to Tm, against 0.5% too large with Y, La or Lu. Tb's filled 4f level can really lie above the anions' bands, and narrow the gap greatly. Tb₂O₃'s measured optical gap is 3.8 eV (quoted by Gillen et al., arXiv:1208.0503), while in our test HSE06 gave 5.1 with Tb's 4f shell frozen.", "The gap in r²SCAN is typically 20 to 30% too narrow, by our tests."], "structure": {"cell": {"a": 3.929, "c": 8.862}, "sites": [["Tb", "1a", 0, 0, 0], ["Ho", "1b", 0.5, 0.5, 0.2448], ["Zn", "2c", 0.5, 0, 0.6235], ["As", "1a", 0, 0, 0.4429], ["As", "1b", 0.5, 0.5, 0.8049], ["O", "2c", 0.5, 0, 0.1257]], "relaxed_in": "r²SCAN", "before_relaxation": {"source": "a calculated one from the Open Quantum Materials Database", "space_group": "P4mm", "cell": {"a": 3.949, "c": 8.895}, "sites": [["Tb", "1a", 0, 0, 0], ["Ho", "1b", 0.5, 0.5, 0.2456], ["Zn", "2c", 0.5, 0, 0.6236], ["As", "1a", 0, 0, 0.4405], ["As", "1b", 0.5, 0.5, 0.8078], ["O", "2c", 0.5, 0, 0.1255]]}}, "values": {"formation_energy_eV_per_atom": -2.061, "energy_above_hull_meV_per_atom": 0, "band_gap_eV": 1.56, "gap_is_direct": true, "least_direct_gap_eV": 1.56, "density_g_per_cm3": 7.73, "volume_Å3_per_atom": 17.1, "magnetic_order_without_4f_moments": "none", "dimensions_of_bonding": 3, "is_polar": true, "nearest_neighbours_Å": {"Ho–O": 2.23, "Tb–O": 2.26, "Zn–As": 2.53}, "neighbours": {"Tb": "4 O at 2.26 Å and 4 As at 3.27 Å [1 more As at 3.93 Å]", "Ho": "4 O at 2.23 Å and 4 As at 3.29 Å [1 more As at 3.90 Å]", "Zn": "4 As (2 at 2.53 and 2 at 2.54 Å) and 4 Zn at 2.78 Å [ZnAs₄ tetrahedron, angles 101 to 114°]", "As1": "4 Zn at 2.53 Å and 4 Ho at 3.29 Å", "As2": "4 Zn at 2.54 Å and 4 Tb at 3.27 Å", "O": "2 Ho at 2.23 Å and 2 Tb at 2.26 Å"}, "shortest_distances_of_other_pairs_Å": {"Tb–Ho": 3.52, "Tb–Zn": 3.87, "Ho–Zn": 3.89, "Tb–Tb": 3.93, "Ho–Ho": 3.93}, "lowest_mixture_of_other_formulas": [{"formula": "HoZnAsO", "space_group": "P4/nmm", "share_of_atoms": 0.5, "formation_energy_eV_per_atom": -2.065, "structure_is_by_analogy": true}, {"formula": "TbZnAsO", "space_group": "P4/nmm", "share_of_atoms": 0.5, "formation_energy_eV_per_atom": -2.057, "structure_is_by_analogy": true}], "energy_above_that_mixture_meV_per_atom": 0}, "notes_on_the_results": {"notes": ["Through its 4 As and 4 O, Tb shares faces with 4 Tb, edges with 4 Ho and 4 Zn, and corners with 4 Tb and 8 Zn. Through its 4 As and 4 O, Ho shares faces with 4 Ho, edges with 4 Tb and 4 Zn, and corners with 4 Ho and 8 Zn. Through its 4 As, Zn shares edges with 2 Tb, 2 Ho and 4 Zn, and corners with 4 Tb, 4 Ho and 4 Zn (Zn–As–Zn 101 to 102°).", "The formation energy is relative to hcp Tb (taken without spin, though weak 5d moments would lower that metal by about 20 meV per atom in r²SCAN with 4f frozen), hcp Ho (taken without spin, though weak 5d moments would lower that metal by about 20 meV per atom in r²SCAN with 4f frozen), hcp Zn, black As (not its usual form) and O₂ molecules.", "No moments survive from a start with parallel spins.", "The band gap is direct, at Γ. The valence bands are as high at a point near k = (0.12, 0, 0), to within 0.01 eV. Here k is in the reciprocal axes of the conventional cell."]}, "run_times": {"relaxation_and_ground_state": ["The learned potential PET-OMat, first guess at the structure, which DFT may not use (8 atoms): 12 s on 4 vCPUs (AMD EPYC).", "Our DFT code, r²SCAN single point, 2 runs (8 atoms): 18 s (64 k-points, spin-polarised) and 20 s (294 k-points) on 4 vCPUs (Intel Xeon).", "Our DFT code, r²SCAN relaxation (8 atoms, 64 k-points, 6 steps): 23 s on 4 vCPUs (Intel Xeon).", "Our DFT code, r²SCAN single point with band energies, 2 runs (8 atoms, 64 k-points): 11 s (bands at 10 k-points) and 22 s (bands at 64 k-points) on 4 vCPUs (Intel Xeon).", "Together these used 7.1 vCPU-minutes."]}}